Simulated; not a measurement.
{"material": "LaZn₅ on SiGe(110)", "family": "metallic compounds on silicon and germanium", "design": {"semiconductor": "SiGe", "face": "(110)", "contact": "LaZn5"}, "name": "LaZn₅ on SiGe(110)", "semiconductor": "SiGe", "semiconductor_face": "(110)", "contact": "LaZn5", "contact_structure": "relaxed from COD 2233312", "contact_space_group": "P6/mmm", "spin": "none, so any magnetic order is left out", "terminating_element": null, "segregated_element": null, "method": "Periodic cells of alternating semiconductor and contact, each with two interfaces and its own orientation of the contact, which takes the strain. The learned potential PET-MAD chose each cell's endings and arrangement. Our DFT code then relaxed all but the semiconductor's middle in r²SCAN (PAW, 480 eV). A barrier joins r²SCAN's Fermi level to the bulk's HSE06 band edges through the electrostatic potential in that middle, with spin–orbit coupling in the valence edge. It and the interface energy are means of the cell's two interfaces. The interface energy is against the bulk semiconductor and the strained contact, whose strain energy is the learned potential's, at the chemical potentials given, which are in the middle of any range that is left free, and against the pure element for any added atoms. That with no reservoir has each cell at the potentials that favour it least, of those that the two crystals allow. A relaxation has settled once its forces are under 0.12 eV/Å and the next step promises under 0.03 eV, or once they are under 0.35 eV/Å and two steps have gained under 0.03 eV.", "check_against_measurements": {"summary": "This method failed its comparison with measurements on such contacts. Against published barriers of 12 compound contacts on Si and Ge, half of them sputtered nitrides and most with one reading, it was 0.30 eV off (root mean square). The difference between two contacts was 0.36 eV off, which is worse than the 0.26 eV of predicting none, and had the right sign in only 7 of 18 pairs that differ by 0.2 eV or more. Three of the nitrides, including the worst miss, had an amorphous layer at the interface, which the calculation lacks, but it fails without them too. SiGe and interface energies are unchecked. So these values are this method's, and aren't known to be a real contact's.", "properties": {}}, "notes": ["every interface is clean and at 0 K; the search lets the outer 3 to 4 Å of each crystal mix, which for a reactive metal can take up most or all of the contact, as that may be only 11 Å thick", "the search is short and can miss the lowest arrangement, and the barriers have no image lowering or band bending", "the k-mesh is shifted to leave out the zone's centre, so states at a band's very edge aren't sampled; a negative barrier means that the Fermi level lies in the band, and its size is rough", "VASP supplied the band edges' small steps from the k-mesh to the true extrema, and the spin–orbit shift", "SiGe is an ordered crystal, which stands for the alloy with equal parts"], "caution": "Some of these results are doubtful; see the notes after them.", "electron_barrier_eV": 0.69, "hole_barrier_eV": 0.35, "hse06_band_gap_eV": 1.03, "interface_energy_J_per_m2": 0.49, "interface_energy_with_no_reservoir_J_per_m2": 0.97, "values_are": "means over the cells", "cells_without_a_result": 0, "barrier_standard_error_eV": 0.12, "barrier_standard_error_is": "from these cells' scatter", "chemical_potentials_against_the_elements_eV": {"Si": 0.01, "Ge": 0.01, "La": -1.08, "Zn": -0.2}, "cells": [{"contact_face": "(10-10)", "contact_strains_percent": [2.2, -6.7], "area_angstrom2": 43.5, "formula": "Ge26La8Si23Zn29", "electron_barrier_eV": 0.92, "hole_barrier_eV": 0.12, "interface_energy_J_per_m2": 0.27, "rough_electron_barriers_at_the_semiconductors_upper_and_lower_faces_from_the_field_in_its_middle_eV": [0.98, 0.85], "k_mesh": [4, 4, 1], "largest_force_eV_per_angstrom": 0.042, "relaxation_settled": true, "thickest_mixed_layer_angstrom": 0.3, "contact_atoms": 37, "contact_atoms_over_3.6_angstrom_from_the_semiconductors": 22, "structure_from_the_learned_potential": {"lattice_angstrom": [[3.921, 5.545, 0.0], [-3.921, 5.545, 0.0], [-2.071, 0.137, 39.484]], "species": ["Zn", "Zn", "Zn", "Zn", "Zn", "Zn", "Zn", "Zn", "Zn", "Si", "La", "La", "Ge", "Ge", "Ge", "Ge", "Si", "Si", "Si", "Si", "Ge", "Ge", "Si", "Si", "Ge", "Ge", "Si", "Si", "Ge", "Ge", "Si", "Si", "Ge", "Ge", "Si", "Si", "Ge", "Ge", "Si", "Si", "Ge", "Ge", "Si", "Si", "Ge", "Ge", "Si", "Si", "Ge", "Ge", "Ge", "Ge", "Si", "Si", "Si", "Si", "Ge", "Ge", "La", "La", "Ge", "Ge", "Zn", "Zn", "Zn", "Zn", "Zn", "Zn", "Zn", "Zn", "La", "La", "Zn", "Zn", "Zn", "Zn", "Zn", "Zn", "Zn", "Zn", "Zn", "Zn", "La", "La", "Zn", "Zn"], "cartesian_positions_angstrom": [[0.011, 6.931, -15.961], [0.015, 1.388, -15.96], [-1.948, 5.587, -15.186], [1.974, 5.531, -15.192], [-1.946, 8.322, -15.16], [1.973, 8.262, -15.155], [-0.021, 4.164, -14.503], [0.048, 9.708, -14.498], [-1.945, 4.165, -12.903], [1.97, 4.192, -12.88], [0.007, 6.901, -12.603], [0.015, 1.358, -12.602], [0.023, 9.505, -11.385], [0.004, 3.96, -11.38], [-1.952, 7.03, -9.986], [1.969, 7.041, -9.982], [0.017, 5.624, -9.669], [-0.002, 11.168, -9.671], [-1.956, 8.3, -7.924], [1.965, 8.31, -7.921], [0.01, 4.147, -7.795], [0.002, 9.692, -7.796], [-3.919, 5.553, -5.867], [0.003, 5.554, -5.866], [-1.956, 6.944, -5.913], [1.964, 6.945, -5.913], [-1.96, 8.317, -3.921], [-1.96, 2.772, -3.921], [0.0, 9.703, -3.921], [0.0, 4.158, -3.921], [0.0, 0.0, -1.96], [0.0, 5.545, -1.96], [-1.96, 6.931, -1.96], [1.96, 6.931, -1.96], [-1.96, 8.317, 0.0], [-1.96, 2.772, 0.0], [0.0, 9.703, 0.0], [0.0, 4.158, 0.0], [-3.921, 5.545, 1.96], [0.0, 5.545, 1.96], [-1.96, 6.931, 1.96], [1.96, 6.931, 1.96], [1.96, 2.772, 3.921], [-1.96, 2.772, 3.921], [0.0, 9.703, 3.921], [0.0, 4.158, 3.921], [-3.925, 5.541, 5.887], [-0.005, 5.541, 5.887], [-1.964, 6.935, 5.896], [1.957, 6.934, 5.896], [-0.004, 4.17, 7.86], [-0.004, 9.714, 7.859], [-1.967, 8.313, 7.878], [1.954, 8.313, 7.878], [-0.026, 11.072, 9.876], [-0.026, 5.528, 9.877], [-1.978, 7.026, 9.924], [1.943, 7.026, 9.924], [1.888, 4.231, 12.002], [-2.033, 4.23, 12.002], [-0.121, 7.142, 12.277], [-0.12, 1.598, 12.276], [-2.066, 7.031, 13.916], [1.855, 7.031, 13.916], [-0.102, 5.674, 14.68], [3.819, 5.674, 14.682], [-0.101, 2.886, 14.715], [-0.101, 8.43, 14.716], [1.86, 4.294, 15.384], [-2.061, 4.294, 15.384], [-2.06, 7.066, 17.095], [1.861, 7.066, 17.095], [-0.101, 4.284, 17.051], [-0.102, 9.829, 17.055], [-2.057, 4.289, 18.67], [1.856, 4.289, 18.67], [-0.1, 5.678, 19.483], [3.821, 5.676, 19.471], [-0.1, 8.451, 19.481], [-0.1, 2.902, 19.493], [-2.059, 7.06, 20.296], [1.859, 7.059, 20.296], [1.862, 4.294, 21.862], [-2.053, 4.293, 21.861], [-0.099, 7.098, 21.911], [-0.1, 1.492, 21.906]]}, "structure_relaxed_in_r2scan": {"lattice_angstrom": [[3.921, 5.545, 0.0], [-3.921, 5.545, 0.0], [-2.078, 0.148, 39.52]], "species": ["Zn", "Zn", "Zn", "Zn", "Zn", "Zn", "Zn", "Zn", "Zn", "Si", "La", "La", "Ge", "Ge", "Ge", "Ge", "Si", "Si", "Si", "Si", "Ge", "Ge", "Si", "Si", "Ge", "Ge", "Si", "Si", "Ge", "Ge", "Si", "Si", "Ge", "Ge", "Si", "Si", "Ge", "Ge", "Si", "Si", "Ge", "Ge", "Si", "Si", "Ge", "Ge", "Si", "Si", "Ge", "Ge", "Ge", "Ge", "Si", "Si", "Si", "Si", "Ge", "Ge", "La", "La", "Ge", "Ge", "Zn", "Zn", "Zn", "Zn", "Zn", "Zn", "Zn", "Zn", "La", "La", "Zn", "Zn", "Zn", "Zn", "Zn", "Zn", "Zn", "Zn", "Zn", "Zn", "La", "La", "Zn", "Zn"], "cartesian_positions_angstrom": [[0.012, 6.935, -15.948], [0.017, 1.391, -15.948], [-1.946, 5.589, -15.182], [1.975, 5.5, -15.238], [-1.946, 8.324, -15.15], [1.975, 8.232, -15.101], [-0.015, 4.145, -14.476], [0.044, 9.69, -14.476], [-1.948, 4.223, -12.907], [1.974, 4.192, -12.836], [0.014, 6.88, -12.543], [0.01, 1.334, -12.542], [0.048, 9.516, -11.369], [-0.025, 3.972, -11.371], [-1.949, 7.021, -9.962], [1.971, 7.037, -9.964], [0.015, 5.63, -9.642], [0.006, 11.175, -9.641], [-1.953, 8.297, -7.911], [1.967, 8.306, -7.911], [0.012, 4.136, -7.78], [0.002, 9.68, -7.78], [-3.918, 5.557, -5.86], [0.005, 5.557, -5.86], [-1.956, 6.946, -5.906], [1.964, 6.949, -5.908], [-1.96, 8.317, -3.921], [-1.96, 2.772, -3.921], [0.0, 9.703, -3.921], [0.0, 4.158, -3.921], [0.0, 0.0, -1.96], [0.0, 5.545, -1.96], [-1.96, 6.931, -1.96], [1.96, 6.931, -1.96], [-1.96, 8.317, 0.0], [-1.96, 2.772, 0.0], [0.0, 9.703, 0.0], [0.0, 4.158, 0.0], [-3.921, 5.545, 1.96], [0.0, 5.545, 1.96], [-1.96, 6.931, 1.96], [1.96, 6.931, 1.96], [1.96, 2.772, 3.921], [-1.96, 2.772, 3.921], [0.0, 9.703, 3.921], [0.0, 4.158, 3.921], [-3.923, 5.538, 5.884], [-0.002, 5.534, 5.883], [-1.96, 6.922, 5.88], [1.956, 6.922, 5.879], [-0.003, 4.152, 7.85], [-0.001, 9.707, 7.856], [-1.96, 8.313, 7.838], [1.954, 8.311, 7.836], [-0.02, 11.108, 9.862], [-0.018, 5.54, 9.852], [-1.962, 7.036, 9.889], [1.94, 7.04, 9.89], [1.904, 4.259, 11.96], [-2.017, 4.254, 11.957], [-0.109, 7.185, 12.271], [-0.104, 1.648, 12.288], [-2.059, 7.054, 13.916], [1.86, 7.053, 13.913], [-0.097, 5.676, 14.648], [3.825, 5.669, 14.633], [-0.098, 2.876, 14.772], [-0.1, 8.431, 14.746], [1.866, 4.313, 15.343], [-2.059, 4.312, 15.342], [-2.066, 7.061, 17.13], [1.849, 7.061, 17.129], [-0.104, 4.269, 17.031], [-0.104, 9.809, 17.04], [-2.067, 4.287, 18.653], [1.852, 4.285, 18.653], [-0.107, 5.669, 19.493], [3.813, 5.685, 19.469], [-0.108, 8.448, 19.478], [-0.108, 2.912, 19.514], [-2.062, 7.068, 20.306], [1.847, 7.067, 20.306], [1.875, 4.293, 21.853], [-2.076, 4.295, 21.853], [-0.104, 7.093, 21.931], [-0.104, 1.488, 21.909]]}}, {"contact_face": "(10-10)", "contact_strains_percent": [2.2, -6.7], "area_angstrom2": 87.0, "formula": "Ge50La18Si47Zn63", "electron_barrier_eV": 0.5, "hole_barrier_eV": 0.53, "interface_energy_J_per_m2": 0.57, "depth_of_the_deepest_atom_whose_bonding_differs_from_the_bulks_angstrom": 5.7, "k_mesh": [4, 2, 1], "largest_force_eV_per_angstrom": 0.101, "relaxation_settled": true, "thickest_mixed_layer_angstrom": 3.3, "contact_atoms": 81, "contact_atoms_over_3.6_angstrom_from_the_semiconductors": 59, "structure_from_the_learned_potential": {"lattice_angstrom": [[3.921, 5.545, 0.0], [-11.762, 5.545, 0.0], [4.447, 1.376, 40.991]], "species": ["Zn", "Zn", "Zn", "Zn", "Zn", "Zn", "Zn", "Zn", "Zn", "Zn", "Zn", "Zn", "Zn", "Zn", "Zn", "Zn", "Zn", "Zn", "Zn", "Zn", "La", "La", "La", "La", "Si", "Ge", "Ge", "Si", "Si", "Ge", "Ge", "Ge", "Si", "Si", "Si", "Ge", "La", "Si", "Si", "Ge", "Ge", "Ge", "Ge", "Si", "Si", "Si", "Si", "Si", "Si", "Ge", "Ge", "Ge", "Ge", "Si", "Si", "Si", "Si", "Ge", "Ge", "Ge", "Ge", "Si", "Si", "Si", "Si", "Ge", "Ge", "Ge", "Ge", "Si", "Si", "Si", "Si", "Ge", "Ge", "Ge", "Ge", "Si", "Si", "Si", "Si", "Ge", "Ge", "Ge", "Ge", "Si", "Si", "Si", "Si", "Ge", "Ge", "Ge", "Ge", "Si", "Si", "Si", "Si", "Ge", "Ge", "Ge", "Ge", "Si", "Si", "Ge", "Ge", "Si", "Si", "Ge", "Ge", "Ge", "Ge", "Si", "Si", "Ge", "Si", "Ge", "Si", "La", "Ge", "Si", "Ge", "Ge", "La", "La", "La", "La", "Zn", "Ge", "Zn", "Zn", "Zn", "Zn", "Zn", "Zn", "Zn", "Zn", "Zn", "Zn", "Zn", "Zn", "Zn", "Zn", "Zn", "Zn", "Zn", "Zn", "La", "La", "La", "La", "Zn", "Zn", "Zn", "Zn", "Zn", "Zn", "Zn", "Zn", "Zn", "Zn", "Zn", "Zn", "Zn", "Zn", "Zn", "Zn", "Zn", "Zn", "Zn", "Zn", "La", "La", "La", "La", "Zn", "Zn", "Zn", "Zn"], "cartesian_positions_angstrom": [[-8.902, 5.431, -16.267], [-3.934, 6.881, -16.245], [1.909, 4.032, -15.912], [0.181, 5.821, -15.793], [-4.682, 4.444, -15.786], [-1.26, 0.911, -15.751], [-8.125, 7.794, -15.686], [-2.165, 5.183, -15.655], [-5.667, 8.566, -15.698], [-2.948, 2.696, -15.596], [-7.139, 3.788, -15.687], [1.152, 1.596, -15.558], [-1.687, 7.541, -14.911], [-6.299, 6.112, -14.864], [-7.41, 10.225, -14.871], [-0.455, 3.454, -14.624], [-6.885, 8.088, -13.551], [-2.761, 4.263, -13.421], [-5.762, 4.031, -13.418], [-0.044, 1.034, -13.382], [-8.766, 5.378, -12.902], [-4.066, 7.035, -12.654], [0.12, 6.815, -12.622], [2.205, 3.604, -12.563], [-0.98, 3.025, -12.145], [-4.123, 3.98, -11.307], [-6.44, 8.744, -11.328], [-1.246, 0.756, -11.297], [-6.689, 3.837, -11.221], [-0.151, 4.603, -10.589], [-1.96, 7.244, -10.181], [-9.555, 6.89, -10.184], [-7.388, 10.708, -10.139], [-3.807, 5.74, -9.736], [-7.617, 5.471, -9.796], [-5.836, 7.027, -9.659], [-2.999, 1.417, -8.917], [-9.641, 8.1, -8.05], [-1.885, 8.322, -7.928], [-7.836, 9.722, -7.934], [0.134, 3.853, -8.284], [-3.888, 4.329, -7.775], [-7.77, 4.175, -7.797], [-5.844, 8.4, -7.746], [-1.774, 3.417, -6.938], [-7.847, 5.556, -5.858], [-3.978, 5.64, -5.812], [-0.039, 0.003, -5.931], [-0.254, 5.234, -6.109], [-5.93, 6.974, -5.844], [-1.96, 6.944, -5.924], [-9.812, 6.926, -5.929], [-2.074, 1.294, -5.814], [-5.881, 8.317, -3.921], [-5.881, 2.772, -3.921], [1.96, 2.772, -3.921], [-1.96, 2.772, -3.921], [-7.841, 4.158, -3.921], [-3.921, 4.158, -3.921], [-7.841, 9.703, -3.921], [0.0, 4.158, -3.921], [-7.841, 5.545, -1.96], [-3.921, 5.545, -1.96], [0.0, 0.0, -1.96], [0.0, 5.545, -1.96], [-5.881, 6.931, -1.96], [-1.96, 6.931, -1.96], [-9.802, 6.931, -1.96], [-1.96, 1.386, -1.96], [-5.881, 8.317, 0.0], [-5.881, 2.772, 0.0], [1.96, 2.772, 0.0], [-1.96, 2.772, 0.0], [-7.841, 4.158, 0.0], [-3.921, 4.158, 0.0], [-7.841, 9.703, 0.0], [0.0, 4.158, 0.0], [-7.841, 5.545, 1.96], [-3.921, 5.545, 1.96], [0.0, 0.0, 1.96], [0.0, 5.545, 1.96], [-5.881, 6.931, 1.96], [-1.96, 6.931, 1.96], [-9.802, 6.931, 1.96], [-1.96, 1.386, 1.96], [-5.881, 8.317, 3.921], [-5.881, 2.772, 3.921], [1.96, 2.772, 3.921], [-1.96, 2.772, 3.921], [-7.841, 4.158, 3.921], [-3.921, 4.158, 3.921], [-7.841, 9.703, 3.921], [0.0, 4.158, 3.921], [-7.834, 5.502, 5.894], [-3.922, 5.569, 5.842], [-0.057, -0.053, 5.969], [0.042, 5.559, 5.922], [-5.895, 6.918, 5.854], [-1.934, 6.919, 5.886], [-9.832, 6.843, 5.777], [-1.949, 1.437, 5.971], [1.86, 2.685, 7.693], [-5.872, 8.285, 7.817], [-3.961, 4.248, 7.801], [-7.769, 4.073, 7.834], [-1.879, 8.252, 7.879], [-1.975, 2.938, 7.933], [-7.868, 9.618, 7.992], [0.013, 4.266, 7.959], [-9.948, 6.119, 8.859], [-5.928, 6.931, 9.791], [-7.844, 5.502, 9.806], [-3.918, 5.6, 9.788], [-1.99, 7.073, 9.978], [-7.588, 10.633, 10.322], [-1.721, 2.764, 10.334], [-0.297, 5.221, 10.311], [1.884, 3.0, 10.672], [-7.701, 3.697, 11.366], [-6.239, 8.772, 11.361], [1.832, 6.028, 11.34], [-3.825, 3.887, 11.422], [-6.918, 6.242, 13.068], [-1.881, 7.472, 12.993], [-1.077, 3.267, 13.226], [-7.827, 10.34, 13.454], [-4.919, 8.939, 13.563], [-9.824, 7.489, 13.516], [0.948, 6.074, 13.668], [-3.874, 4.788, 13.643], [-4.394, 6.849, 14.97], [-9.215, 5.479, 15.11], [-3.484, 2.611, 15.094], [1.396, 3.994, 15.126], [-6.113, 8.555, 15.851], [-0.269, 5.744, 15.868], [-7.598, 3.688, 15.859], [-2.719, 5.065, 15.887], [-5.158, 4.391, 15.81], [0.746, 1.597, 15.918], [-8.581, 7.889, 15.902], [-1.726, 0.914, 15.913], [-6.85, 6.134, 16.375], [-1.965, 7.505, 16.36], [-0.994, 3.328, 16.502], [-7.83, 10.279, 16.595], [-3.451, 2.641, 18.235], [-4.409, 6.816, 18.193], [-9.28, 5.435, 18.235], [1.463, 4.034, 18.249], [-1.493, 5.422, 18.211], [-6.355, 4.048, 18.186], [-7.328, 8.189, 18.232], [-0.519, 1.262, 18.248], [-1.98, 7.503, 19.862], [-6.842, 6.12, 19.88], [-7.833, 10.276, 19.915], [-0.99, 3.355, 19.892], [-1.702, 0.93, 20.64], [-2.692, 5.091, 20.613], [-7.607, 3.692, 20.59], [-8.576, 7.836, 20.614], [-0.234, 5.79, 20.597], [-5.144, 4.376, 20.591], [-6.133, 8.536, 20.638], [0.739, 1.622, 20.602], [-3.39, 2.681, 21.36], [-4.432, 6.805, 21.344], [-9.363, 5.388, 21.342], [1.516, 4.066, 21.329], [-0.892, 3.403, 23.001], [-1.957, 7.528, 22.957], [-6.918, 6.082, 22.978], [-7.865, 10.26, 23.099], [1.035, 6.14, 23.001], [-3.922, 4.742, 22.979], [-4.937, 8.9, 23.034], [-9.8, 7.482, 22.958]]}, "structure_relaxed_in_r2scan": {"lattice_angstrom": [[3.921, 5.545, 0.0], [-11.762, 5.545, 0.0], [4.434, 1.37, 41.117]], "species": ["Zn", "Zn", "Zn", "Zn", "Zn", "Zn", "Zn", "Zn", "Zn", "Zn", "Zn", "Zn", "Zn", "Zn", "Zn", "Zn", "Zn", "Zn", "Zn", "Zn", "La", "La", "La", "La", "Si", "Ge", "Ge", "Si", "Si", "Ge", "Ge", "Ge", "Si", "Si", "Si", "Ge", "La", "Si", "Si", "Ge", "Ge", "Ge", "Ge", "Si", "Si", "Si", "Si", "Si", "Si", "Ge", "Ge", "Ge", "Ge", "Si", "Si", "Si", "Si", "Ge", "Ge", "Ge", "Ge", "Si", "Si", "Si", "Si", "Ge", "Ge", "Ge", "Ge", "Si", "Si", "Si", "Si", "Ge", "Ge", "Ge", "Ge", "Si", "Si", "Si", "Si", "Ge", "Ge", "Ge", "Ge", "Si", "Si", "Si", "Si", "Ge", "Ge", "Ge", "Ge", "Si", "Si", "Si", "Si", "Ge", "Ge", "Ge", "Ge", "Si", "Si", "Ge", "Ge", "Si", "Si", "Ge", "Ge", "Ge", "Ge", "Si", "Si", "Ge", "Si", "Ge", "Si", "La", "Ge", "Si", "Ge", "Ge", "La", "La", "La", "La", "Zn", "Ge", "Zn", "Zn", "Zn", "Zn", "Zn", "Zn", "Zn", "Zn", "Zn", "Zn", "Zn", "Zn", "Zn", "Zn", "Zn", "Zn", "Zn", "Zn", "La", "La", "La", "La", "Zn", "Zn", "Zn", "Zn", "Zn", "Zn", "Zn", "Zn", "Zn", "Zn", "Zn", "Zn", "Zn", "Zn", "Zn", "Zn", "Zn", "Zn", "Zn", "Zn", "La", "La", "La", "La", "Zn", "Zn", "Zn", "Zn"], "cartesian_positions_angstrom": [[-8.883, 5.445, -16.244], [-3.938, 6.874, -16.221], [1.923, 4.06, -15.9], [0.18, 5.817, -15.78], [-4.68, 4.444, -15.842], [-1.23, 0.931, -15.797], [-8.113, 7.814, -15.733], [-2.177, 5.17, -15.686], [-5.655, 8.584, -15.74], [-2.962, 2.674, -15.646], [-7.122, 3.774, -15.755], [1.174, 1.622, -15.578], [-1.642, 7.555, -14.901], [-6.304, 6.112, -14.876], [-7.409, 10.262, -14.868], [-0.461, 3.458, -14.638], [-6.851, 8.154, -13.573], [-2.811, 4.225, -13.444], [-5.781, 4.039, -13.415], [-0.015, 1.078, -13.348], [-8.744, 5.414, -12.884], [-4.05, 7.027, -12.706], [0.063, 6.772, -12.512], [2.26, 3.644, -12.505], [-1.005, 3.053, -12.16], [-4.141, 4.001, -11.296], [-6.436, 8.745, -11.32], [-1.235, 0.806, -11.248], [-6.672, 3.847, -11.174], [-0.14, 4.548, -10.55], [-2.014, 7.27, -10.122], [-9.571, 6.904, -10.168], [-7.38, 10.71, -10.108], [-3.829, 5.746, -9.7], [-7.634, 5.48, -9.752], [-5.856, 7.024, -9.643], [-3.039, 1.325, -8.84], [-9.66, 8.1, -8.03], [-1.95, 8.336, -7.914], [-7.843, 9.714, -7.918], [0.076, 3.797, -8.239], [-3.913, 4.303, -7.788], [-7.805, 4.194, -7.766], [-5.856, 8.383, -7.726], [-1.824, 3.415, -6.866], [-7.849, 5.566, -5.832], [-3.976, 5.617, -5.816], [-0.036, 0.007, -5.92], [-0.263, 5.224, -6.098], [-5.924, 6.964, -5.831], [-1.966, 6.932, -5.936], [-9.811, 6.926, -5.913], [-2.096, 1.263, -5.789], [-5.881, 8.317, -3.921], [-5.881, 2.772, -3.921], [1.96, 2.772, -3.921], [-1.96, 2.772, -3.921], [-7.841, 4.158, -3.921], [-3.921, 4.158, -3.921], [-7.841, 9.703, -3.921], [0.0, 4.158, -3.921], [-7.841, 5.545, -1.96], [-3.921, 5.545, -1.96], [0.0, 0.0, -1.96], [0.0, 5.545, -1.96], [-5.881, 6.931, -1.96], [-1.96, 6.931, -1.96], [-9.802, 6.931, -1.96], [-1.96, 1.386, -1.96], [-5.881, 8.317, 0.0], [-5.881, 2.772, 0.0], [1.96, 2.772, 0.0], [-1.96, 2.772, 0.0], [-7.841, 4.158, 0.0], [-3.921, 4.158, 0.0], [-7.841, 9.703, 0.0], [0.0, 4.158, 0.0], [-7.841, 5.545, 1.96], [-3.921, 5.545, 1.96], [0.0, 0.0, 1.96], [0.0, 5.545, 1.96], [-5.881, 6.931, 1.96], [-1.96, 6.931, 1.96], [-9.802, 6.931, 1.96], [-1.96, 1.386, 1.96], [-5.881, 8.317, 3.921], [-5.881, 2.772, 3.921], [1.96, 2.772, 3.921], [-1.96, 2.772, 3.921], [-7.841, 4.158, 3.921], [-3.921, 4.158, 3.921], [-7.841, 9.703, 3.921], [0.0, 4.158, 3.921], [-7.834, 5.515, 5.873], [-3.927, 5.575, 5.822], [-0.06, -0.049, 5.956], [0.04, 5.571, 5.905], [-5.895, 6.92, 5.837], [-1.939, 6.916, 5.864], [-9.834, 6.844, 5.796], [-1.949, 1.442, 5.964], [1.837, 2.721, 7.685], [-5.882, 8.288, 7.788], [-3.983, 4.265, 7.777], [-7.78, 4.08, 7.802], [-1.888, 8.261, 7.833], [-1.993, 2.959, 7.902], [-7.888, 9.604, 7.954], [-0.02, 4.305, 7.969], [-9.868, 6.137, 8.833], [-5.902, 6.946, 9.746], [-7.778, 5.493, 9.762], [-3.9, 5.612, 9.759], [-1.99, 7.097, 9.926], [-7.547, 10.607, 10.23], [-1.828, 2.74, 10.3], [-0.327, 5.22, 10.339], [1.805, 2.991, 10.682], [-7.711, 3.697, 11.319], [-6.206, 8.796, 11.305], [1.91, 6.003, 11.317], [-3.88, 3.883, 11.396], [-6.881, 6.245, 13.053], [-1.89, 7.437, 12.944], [-1.102, 3.247, 13.135], [-7.792, 10.386, 13.422], [-4.922, 8.932, 13.554], [-9.802, 7.5, 13.482], [0.97, 6.065, 13.624], [-3.835, 4.802, 13.615], [-4.381, 6.854, 14.992], [-9.197, 5.485, 15.101], [-3.482, 2.597, 15.081], [1.405, 3.991, 15.077], [-6.115, 8.568, 15.856], [-0.246, 5.73, 15.899], [-7.605, 3.698, 15.914], [-2.721, 5.054, 15.91], [-5.168, 4.399, 15.773], [0.751, 1.588, 15.903], [-8.576, 7.904, 15.898], [-1.711, 0.901, 15.9], [-6.847, 6.145, 16.362], [-1.964, 7.499, 16.332], [-0.985, 3.319, 16.444], [-7.824, 10.283, 16.557], [-3.454, 2.621, 18.234], [-4.41, 6.819, 18.207], [-9.281, 5.457, 18.258], [1.46, 4.015, 18.264], [-1.499, 5.397, 18.228], [-6.364, 4.051, 18.21], [-7.32, 8.199, 18.238], [-0.524, 1.253, 18.25], [-1.975, 7.502, 19.906], [-6.84, 6.123, 19.944], [-7.833, 10.273, 19.97], [-0.999, 3.34, 19.941], [-1.705, 0.924, 20.669], [-2.691, 5.093, 20.659], [-7.606, 3.697, 20.624], [-8.577, 7.831, 20.676], [-0.239, 5.78, 20.626], [-5.145, 4.37, 20.622], [-6.138, 8.536, 20.683], [0.735, 1.626, 20.663], [-3.395, 2.674, 21.373], [-4.448, 6.794, 21.359], [-9.364, 5.387, 21.369], [1.515, 4.064, 21.37], [-0.906, 3.397, 23.064], [-1.979, 7.534, 23.012], [-6.92, 6.075, 23.074], [-7.872, 10.265, 23.194], [1.011, 6.165, 23.051], [-3.928, 4.735, 23.038], [-4.927, 8.884, 23.093], [-9.815, 7.458, 23.069]]}}, {"contact_face": "(10-10)", "contact_strains_percent": [2.2, -6.7], "area_angstrom2": 65.2, "formula": "Ge38La13Si37Zn48", "electron_barrier_eV": 0.64, "hole_barrier_eV": 0.39, "interface_energy_J_per_m2": 0.62, "depth_of_the_deepest_atom_whose_bonding_differs_from_the_bulks_angstrom": 3.9, "k_mesh": [4, 4, 1], "largest_force_eV_per_angstrom": 0.063, "relaxation_settled": true, "thickest_mixed_layer_angstrom": 2.7, "contact_atoms": 61, "contact_atoms_over_3.6_angstrom_from_the_semiconductors": 44, "structure_from_the_learned_potential": {"lattice_angstrom": [[3.921, 5.545, 0.0], [-7.841, 5.545, 0.0], [-2.535, 4.418, 41.839]], "species": ["Zn", "Zn", "Zn", "Zn", "Zn", "Zn", "Zn", "Zn", "Zn", "Zn", "Zn", "Zn", "Zn", "Zn", "La", "Zn", "Ge", "La", "Si", "Ge", "Ge", "La", "La", "Si", "Si", "Si", "Ge", "Ge", "Ge", "Si", "Ge", "Ge", "Si", "Si", "Si", "Si", "Si", "Ge", "Ge", "Ge", "Si", "Si", "Si", "Ge", "Ge", "Ge", "Si", "Si", "Si", "Ge", "Ge", "Ge", "Si", "Si", "Si", "Ge", "Ge", "Ge", "Si", "Si", "Si", "Ge", "Ge", "Ge", "Si", "Si", "Si", "Ge", "Ge", "Ge", "Si", "Si", "Si", "Ge", "Ge", "Ge", "Ge", "Ge", "Ge", "Si", "Si", "Si", "Si", "Si", "Ge", "Ge", "Si", "Ge", "Ge", "Ge", "Si", "Si", "Ge", "Si", "Zn", "Zn", "La", "La", "Zn", "La", "Zn", "Zn", "Zn", "Zn", "Zn", "Zn", "Zn", "Zn", "Zn", "Zn", "Zn", "Zn", "Zn", "Zn", "Zn", "La", "La", "La", "Zn", "Zn", "Zn", "Zn", "Zn", "Zn", "Zn", "Zn", "Zn", "Zn", "Zn", "Zn", "Zn", "Zn", "Zn", "La", "La", "La"], "cartesian_positions_angstrom": [[-4.718, 7.279, -16.634], [1.91, 5.455, -16.443], [-3.404, 3.658, -16.346], [-5.482, 5.004, -16.065], [-2.635, 6.029, -15.907], [-1.364, 2.229, -15.815], [-4.002, 9.531, -15.865], [-0.116, 6.707, -15.779], [1.18, 3.201, -15.673], [-1.895, 8.339, -15.016], [-7.319, 6.329, -14.988], [-1.063, 4.437, -14.682], [-3.224, 2.8, -13.837], [-1.493, 6.5, -13.429], [-4.676, 7.008, -13.499], [0.098, 2.661, -13.381], [-2.895, 9.946, -13.306], [2.087, 5.549, -12.958], [-4.683, 4.118, -12.165], [-0.193, 7.149, -11.391], [1.488, 3.154, -11.346], [-1.787, 4.197, -11.369], [-3.03, 8.266, -10.588], [-4.223, 5.402, -10.154], [-4.01, 11.024, -9.921], [0.621, 5.09, -9.957], [-1.886, 1.466, -9.859], [-6.04, 6.913, -9.697], [-3.994, 4.187, -7.973], [-2.014, 2.8, -7.88], [-3.906, 9.717, -7.807], [0.024, 4.099, -7.838], [-5.834, 8.273, -7.741], [-1.949, 8.233, -7.88], [-3.896, 5.509, -5.933], [-7.854, 5.564, -5.875], [-0.006, 5.545, -5.906], [-1.963, 6.934, -5.877], [-5.852, 6.879, -5.825], [1.943, 6.951, -5.901], [-1.96, 8.317, -3.921], [-5.881, 8.317, -3.921], [-1.96, 2.772, -3.921], [-3.921, 4.158, -3.921], [-3.921, 9.703, -3.921], [0.0, 4.158, -3.921], [-3.921, 5.545, -1.96], [0.0, 0.0, -1.96], [0.0, 5.545, -1.96], [-1.96, 6.931, -1.96], [-5.881, 6.931, -1.96], [1.96, 6.931, -1.96], [-1.96, 8.317, 0.0], [-5.881, 8.317, 0.0], [-1.96, 2.772, 0.0], [-3.921, 4.158, 0.0], [-3.921, 9.703, 0.0], [0.0, 4.158, 0.0], [-3.921, 5.545, 1.96], [-7.841, 5.545, 1.96], [0.0, 5.545, 1.96], [-1.96, 6.931, 1.96], [-5.881, 6.931, 1.96], [1.96, 6.931, 1.96], [-1.96, 8.317, 3.921], [1.96, 2.772, 3.921], [-1.96, 2.772, 3.921], [-3.921, 4.158, 3.921], [-3.921, 9.703, 3.921], [0.0, 4.158, 3.921], [-3.922, 5.552, 5.866], [-7.838, 5.541, 5.883], [-0.011, 5.54, 5.902], [-1.962, 6.94, 5.895], [-5.882, 6.936, 5.886], [1.959, 6.924, 5.895], [-3.914, 4.153, 7.807], [-3.923, 9.705, 7.847], [-0.013, 4.154, 7.878], [-5.894, 8.331, 7.846], [-1.946, 8.306, 7.879], [-1.975, 2.751, 7.874], [-3.934, 5.591, 9.704], [-3.945, 11.129, 9.788], [-5.875, 6.95, 9.787], [-1.918, 6.89, 9.844], [0.016, 5.442, 9.922], [1.899, 6.954, 9.89], [-3.926, 9.826, 11.761], [-4.097, 4.447, 11.766], [-1.859, 8.231, 11.845], [-2.191, 2.876, 11.846], [0.09, 3.99, 11.897], [-5.752, 8.046, 11.948], [-5.215, 6.102, 13.621], [0.092, 7.953, 13.826], [-0.538, 1.435, 13.877], [-1.91, 5.337, 13.879], [1.246, 4.358, 14.14], [-3.406, 8.783, 14.323], [-4.554, 4.403, 15.464], [0.646, 6.254, 15.629], [-6.043, 7.921, 15.703], [-2.632, 3.011, 16.361], [-0.088, 3.899, 16.407], [-6.57, 5.607, 16.49], [2.546, 4.757, 16.47], [-1.284, 7.646, 16.522], [-4.037, 6.609, 16.563], [-0.692, 1.556, 17.15], [-2.003, 5.307, 17.162], [-3.329, 8.914, 17.42], [-1.34, 3.42, 18.807], [-2.631, 7.047, 18.9], [-3.998, 10.83, 18.877], [0.625, 6.191, 18.85], [-4.593, 4.318, 18.867], [-5.958, 8.006, 18.863], [-1.97, 5.229, 20.479], [-3.325, 8.94, 20.454], [-0.711, 1.577, 20.461], [2.567, 4.791, 21.25], [-2.68, 2.94, 21.244], [-3.951, 6.618, 21.248], [-0.004, 3.868, 21.243], [-1.347, 7.575, 21.262], [-6.577, 5.704, 21.258], [0.606, 6.182, 22.094], [-4.635, 4.342, 22.092], [-5.87, 8.005, 22.046], [1.332, 4.288, 23.642], [-0.103, 8.038, 23.682], [-5.298, 6.193, 23.75], [-0.656, 1.563, 23.616], [-2.03, 5.26, 23.631], [-3.294, 8.933, 23.738]]}, "structure_relaxed_in_r2scan": {"lattice_angstrom": [[3.921, 5.545, 0.0], [-7.841, 5.545, 0.0], [-2.539, 4.429, 41.888]], "species": ["Zn", "Zn", "Zn", "Zn", "Zn", "Zn", "Zn", "Zn", "Zn", "Zn", "Zn", "Zn", "Zn", "Zn", "La", "Zn", "Ge", "La", "Si", "Ge", "Ge", "La", "La", "Si", "Si", "Si", "Ge", "Ge", "Ge", "Si", "Ge", "Ge", "Si", "Si", "Si", "Si", "Si", "Ge", "Ge", "Ge", "Si", "Si", "Si", "Ge", "Ge", "Ge", "Si", "Si", "Si", "Ge", "Ge", "Ge", "Si", "Si", "Si", "Ge", "Ge", "Ge", "Si", "Si", "Si", "Ge", "Ge", "Ge", "Si", "Si", "Si", "Ge", "Ge", "Ge", "Si", "Si", "Si", "Ge", "Ge", "Ge", "Ge", "Ge", "Ge", "Si", "Si", "Si", "Si", "Si", "Ge", "Ge", "Si", "Ge", "Ge", "Ge", "Si", "Si", "Ge", "Si", "Zn", "Zn", "La", "La", "Zn", "La", "Zn", "Zn", "Zn", "Zn", "Zn", "Zn", "Zn", "Zn", "Zn", "Zn", "Zn", "Zn", "Zn", "Zn", "Zn", "La", "La", "La", "Zn", "Zn", "Zn", "Zn", "Zn", "Zn", "Zn", "Zn", "Zn", "Zn", "Zn", "Zn", "Zn", "Zn", "Zn", "La", "La", "La"], "cartesian_positions_angstrom": [[-4.742, 7.279, -16.66], [1.923, 5.444, -16.422], [-3.378, 3.618, -16.428], [-5.421, 5.003, -16.002], [-2.679, 6.018, -15.931], [-1.35, 2.223, -15.854], [-3.983, 9.515, -15.871], [-0.113, 6.721, -15.794], [1.188, 3.169, -15.714], [-1.881, 8.316, -14.976], [-7.331, 6.34, -14.989], [-1.074, 4.436, -14.739], [-3.263, 2.847, -13.846], [-1.337, 6.45, -13.421], [-4.684, 7.039, -13.448], [0.056, 2.714, -13.39], [-2.877, 9.98, -13.316], [2.08, 5.54, -12.937], [-4.694, 4.219, -12.188], [-0.212, 7.094, -11.287], [1.435, 3.148, -11.344], [-1.849, 4.146, -11.298], [-2.982, 8.252, -10.576], [-4.222, 5.416, -10.089], [-3.968, 11.029, -9.938], [0.542, 5.061, -9.93], [-1.914, 1.38, -9.798], [-6.042, 6.924, -9.69], [-4.008, 4.182, -7.932], [-2.028, 2.786, -7.848], [-3.892, 9.74, -7.82], [0.008, 4.084, -7.805], [-5.829, 8.295, -7.745], [-1.95, 8.229, -7.857], [-3.895, 5.523, -5.91], [-7.841, 5.564, -5.874], [-0.007, 5.552, -5.887], [-1.964, 6.934, -5.865], [-5.851, 6.894, -5.832], [1.951, 6.937, -5.881], [-1.96, 8.317, -3.921], [-5.881, 8.317, -3.921], [-1.96, 2.772, -3.921], [-3.921, 4.158, -3.921], [-3.921, 9.703, -3.921], [0.0, 4.158, -3.921], [-3.921, 5.545, -1.96], [0.0, 0.0, -1.96], [0.0, 5.545, -1.96], [-1.96, 6.931, -1.96], [-5.881, 6.931, -1.96], [1.96, 6.931, -1.96], [-1.96, 8.317, 0.0], [-5.881, 8.317, 0.0], [-1.96, 2.772, 0.0], [-3.921, 4.158, 0.0], [-3.921, 9.703, 0.0], [0.0, 4.158, 0.0], [-3.921, 5.545, 1.96], [-7.841, 5.545, 1.96], [0.0, 5.545, 1.96], [-1.96, 6.931, 1.96], [-5.881, 6.931, 1.96], [1.96, 6.931, 1.96], [-1.96, 8.317, 3.921], [1.96, 2.772, 3.921], [-1.96, 2.772, 3.921], [-3.921, 4.158, 3.921], [-3.921, 9.703, 3.921], [0.0, 4.158, 3.921], [-3.922, 5.547, 5.864], [-7.839, 5.534, 5.875], [-0.013, 5.541, 5.898], [-1.965, 6.94, 5.888], [-5.884, 6.932, 5.88], [1.96, 6.92, 5.892], [-3.915, 4.141, 7.796], [-3.932, 9.695, 7.831], [-0.014, 4.15, 7.869], [-5.898, 8.327, 7.827], [-1.95, 8.306, 7.863], [-1.974, 2.75, 7.865], [-3.934, 5.586, 9.678], [-3.947, 11.11, 9.766], [-5.878, 6.927, 9.756], [-1.932, 6.901, 9.83], [0.01, 5.451, 9.9], [1.896, 6.946, 9.878], [-3.962, 9.8, 11.746], [-4.099, 4.439, 11.738], [-1.878, 8.251, 11.819], [-2.196, 2.906, 11.817], [0.101, 3.989, 11.882], [-5.77, 8.014, 11.895], [-5.142, 6.11, 13.612], [0.145, 7.998, 13.872], [-0.542, 1.399, 13.791], [-1.872, 5.374, 13.836], [1.213, 4.372, 14.144], [-3.421, 8.784, 14.33], [-4.513, 4.41, 15.488], [0.66, 6.26, 15.641], [-6.09, 7.934, 15.704], [-2.599, 3.008, 16.356], [-0.094, 3.938, 16.418], [-6.572, 5.59, 16.389], [2.548, 4.751, 16.494], [-1.298, 7.661, 16.528], [-4.018, 6.645, 16.499], [-0.661, 1.556, 17.089], [-2.012, 5.323, 17.151], [-3.322, 8.932, 17.445], [-1.322, 3.421, 18.816], [-2.594, 7.071, 18.902], [-4.007, 10.842, 18.887], [0.647, 6.208, 18.854], [-4.591, 4.35, 18.859], [-5.95, 8.003, 18.872], [-1.969, 5.246, 20.475], [-3.317, 8.949, 20.452], [-0.696, 1.575, 20.479], [2.575, 4.8, 21.262], [-2.658, 2.946, 21.252], [-3.948, 6.637, 21.271], [-0.025, 3.863, 21.251], [-1.343, 7.576, 21.288], [-6.58, 5.707, 21.288], [0.611, 6.173, 22.116], [-4.63, 4.342, 22.072], [-5.884, 8.02, 22.057], [1.335, 4.305, 23.669], [-0.116, 8.049, 23.7], [-5.297, 6.164, 23.75], [-0.663, 1.578, 23.629], [-2.03, 5.237, 23.62], [-3.296, 8.94, 23.728]]}}], "notes_on_the_results": {"notes": ["at hole barriers under 0.13 eV the Fermi level is inside r²SCAN's own valence band, whose holes may hold the barrier up", "in 2 of its 3 cells the two crystals have mixed, so the interface isn't abrupt: the barrier there is that of the mixed layer found, and not of the contact's own crystal and face, and the interface energy includes the heat of that reaction, as far as this thin cell and short search let it go", "the search could add or remove atoms at the chemical potentials given, as if from a reservoir, and the interface energy includes what that gained; had the two crystals been their only source, with pure elements left over, the same cells would give 0.97 J/m², or less if those elements reacted in turn"]}, "run_times": ["structure search with the learned potential PET-MAD, 4 runs (86 to 178 atoms): 367 to 673 s each on 16 vCPUs (AMD EPYC, Intel Xeon).", "r²SCAN relaxation in our DFT code, 3 runs (86 to 178 atoms): 43 to 233 s each on 16 vCPUs (AMD EPYC).", "r²SCAN single point in our DFT code (86 atoms): 261 s on 16 vCPUs (AMD EPYC).", "r²SCAN single point in our DFT code (178 atoms): 74 s on 60 vCPUs (AMD EPYC).", "r²SCAN single point in our DFT code (136 atoms): 208 s on 16 vCPUs (AMD EPYC)."]}